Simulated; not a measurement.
{"property": "capture of carriers at a defect's level", "host": "zircon, ZrSiO₄", "formula": "ZrSiO4", "space_group": "I4_1/amd", "defect": "a vacancy of Si", "symbol": "v_Si", "level": "(-1/-2)", "method": "Every value is calculated by DFT, and not measured, in our plane-wave PAW DFT code. Each is under its method's name: the screened hybrid HSE06; DD-r²SCAN, which is r²SCAN with a share of 1/ε∞ = 0.257 of unscreened exact exchange; the middle-range hybrid HISS; or plain r²SCAN, whose gap is too narrow. The cell has 180 sites, on r²SCAN's lattice, with one mean-value k-point and smooth cutoffs centred on 510 eV (HSE06 and HISS) and 540 eV (DD-r²SCAN and r²SCAN). Each charge's start came from a search of many sites, shapes and spins in r²SCAN and HSE06, on an earlier build. HSE06 relaxed those starts. To find two states that a downhill path joins, one charge's structure is then given the other charge and relaxed. Each method relaxed both states at those spins, and followed each along the line through the minima, with closed shells kept unpolarised. Lower electronic states were searched for at both minima's structures, and not at the other points. The points take a looser SCF tolerance than the default, which moved a test's energy by under 0.2 meV. Where the carrier leaves its orbital on the defect, the difference of the two curves is extended as a straight line. Levels have Kumagai and Oba's correction (Phys. Rev. B 89, 195205), and count from that method's own band edges. The ions beyond the cell are added, as a second vibration that a point charge displaces, to the relaxation energies, Huang–Rhys factors, light, barriers and cross-sections. Cross-sections follow Alkauskas, Yan and Van de Walle (Phys. Rev. B 90, 075202), on each method's anharmonic curves. All take HSE06's electron–phonon coupling with the bands within 26 meV of the edge, uncorrected for the cell's charge, and a point charge's Sommerfeld factor at HSE06's harmonic mean mass. That analysis is by our own code. There is no spin–orbit coupling, dispersion term, vibrational entropy or narrowing of the gap by vibrations.", "lab_check": {"result": "This kind missed most of the marks that were set before it was compared with measurements. Only its levels passed. The figures are HSE06's, mostly for Si, Ge and GaN, and no gate oxide or silicon nitride was checked.", "levels": "Passed in HSE06 and DD-r²SCAN, and missed in the other two. 55 of 57 were found, and missed by 0.13 eV on average (10% of the gap), and by up to 0.67. DD-r²SCAN's missed by 0.13, HISS's by 0.18 and r²SCAN's by 0.28. Differences within a host missed by 0.14 eV, which is 90% of their mean size, though those over 0.2 eV had the right sign in 93% of pairs. The only three in oxides (Ga₂O₃ and ZnO) were all about 0.4 eV too shallow (34 to 71% of their depth). HSE06's gaps of GaN and AlN are 8% too narrow, and the other hybrids' 5 to 16% too wide. Oxides' gaps may be further off.", "relaxation_energies": "Missed. 20 were too large by 0.17 eV on average (53% of the measured mean), as an offset and not a factor, and the other hybrids' were larger still. In GaN about 0.07 eV of that comes from how the measured ones are defined. Changes within a host were good to 28%, and those over 0.1 eV had the right sign in 96% of pairs. Ten phonon energies were 37% too low, largely as they leave out the ions beyond the cell.", "light": "Missed. All 16 energies were too low, by 0.45 eV on average (17%; DD-r²SCAN's missed by 12% and HISS's by 11%) and by up to 1.3 in ZnO, though changes over 0.2 eV within a host all had the right sign. Ten widths in GaN were within 11% on average, but their order was unreliable.", "cross_sections": "Missed badly. 30 of 44 got a value. The 16 that release under three times their relaxation energy were off by a median factor of 10, and by up to 10⁵. The other 14 were off by a median factor of about 6,000, and by up to 10¹⁰ or more, nearly all too low, as were all 7 at attractive centres.", "barriers": "Missed. The cross-sections' own had a value for only 11, which missed by 0.02 eV on average, or as much as their size. Of the 16 classical barriers on the curves, 8 were under 0.1 eV, and the rest were 0.12 to 2.3 eV. So a high barrier or a small cross-section here doesn't show that the real capture is slow."}, "known_error": "A random sample, of 69 levels of 25 defects, was repeated in HSE06 in a cell about twice as large, at one k-point. In gaps over 2 eV the levels moved by 0.3% of the gap on average, the relaxation energies by 1.5% of their mean and the barriers by 5% of theirs. In narrower gaps those were 1.3%, 7% and 27%, the last mostly in a few cases. Cross-sections typically moved under twofold, but at worst by over 10⁵ (in Ge). By the later, fuller set of those repeats, about one in nine distances between the minima, and one in seven Huang–Rhys factors, moved by 10% or more. Searching 26 crossings in all coordinates changed their barriers by about 20% of their mean, and lowered 5 by over 0.1 eV. In a small cell, VASP's HSE06 repeated 172 sums of the two relaxation energies to 0.3% of their mean in the wider gaps, and to 0.5% in the narrower. In one more it ended in another electronic state, and was 55% higher. A barrier that rests on an extended curve is rough. Searching 61 defects again, with three times the random moves, found a lower state at 7 of their 183 stable charges (4%).", "definitions": "Q is the mass-weighted distance along the straight line from the higher charge's minimum (x = 0) to the lower's (x = 1). A charge's relaxation energy is its energy at the other's structure above its own minimum. Its phonon energy is from the cell's curvature along Q about that minimum, and its Huang–Rhys factor counts the phonons in its relaxation. A barrier on the curves is the least classical energy at which the two states meet, with the carrier at its band's edge. Tunnelling or a crossing off the line can make a real activation energy far lower, and a repulsive centre's field adds to it. Marcus's is (released − λ)²/4λ, for the mean relaxation energy λ, where the two are within twofold. A capture is inverted if it releases more than the final charge's relaxation energy. Light's energies are vertical ones, between the level and that band's edge. They're given where they lie in the gap and both charges keep the carrier on the defect, and don't show that it glows. A width is at half height, for a Gaussian. It takes one vibration along the line for all those in the cell, and so is narrower than they would give wherever soft and stiff ones both take part. A cross-section is for direct capture by many phonons alone, into one final structure, and is the coefficient over √(3kT/m), with the density-of-states mass. It leaves out capture through excited or hydrogen-like states, other vibrations, Auger capture and light, so a real one can be far larger. The carrier is taken to be in its band, though many oxides trap holes by themselves. A host's atom between the sites, with an empty site beside it, has sometimes just swung aside by about 1 Å, with its bonds whole. A small v is a vacancy.", "band_gap_eV": {"HSE06": 6.46, "DD-r²SCAN": 7.68, "HISS": 7.42, "r²SCAN": 5.24}, "level_above_valence_band_eV": {"HSE06": 2.92, "DD-r²SCAN": 3.62, "HISS": 3.58, "r²SCAN": 2.07}, "distance_between_the_minima_u½Å": {"HSE06": 4.19, "DD-r²SCAN": 4.11, "HISS": 4.2, "r²SCAN": 3.92}, "longest_move_of_an_atom_Å": {"HSE06": 0.36, "DD-r²SCAN": 0.36, "HISS": 0.4, "r²SCAN": 0.32}, "part_of_each_relaxation_energy_from_ions_beyond_the_cell_eV": 0.29, "states": [{"charge": -1, "net_spin_μB": 1, "structure_in_HSE06": "One O lies 0.76 Å from a 3-fold site of O, with 1 O at 1.30 Å and 2 Zr at 2.21 to 2.81 Å. A 4-fold site of Si is empty, 1.66 Å from the O. A 3-fold site of O is empty, 2.30 Å from the O.", "relaxation_energy_eV": {"HSE06": 1.74, "DD-r²SCAN": 1.85, "HISS": 1.94, "r²SCAN": 1.38}, "phonon_energy_meV": {"HSE06": 27, "DD-r²SCAN": 28, "HISS": 27, "r²SCAN": 27}, "Huang_Rhys_factor": {"HSE06": 57.0, "DD-r²SCAN": 59.0, "HISS": 63.0, "r²SCAN": 44.0}}, {"charge": -2, "net_spin_μB": 0, "structure_in_HSE06": "One O lies 0.74 Å from a 3-fold site of O, with 1 O at 1.42 Å and 2 Zr at 2.11 to 2.13 Å. A 4-fold site of Si is empty, 1.85 Å from the O. A 3-fold site of O is empty, 3.20 Å from the O.", "relaxation_energy_eV": {"HSE06": 1.8, "DD-r²SCAN": 1.87, "HISS": 1.9, "r²SCAN": 1.64}, "phonon_energy_meV": {"HSE06": 37, "DD-r²SCAN": 38, "HISS": 39, "r²SCAN": 35}, "Huang_Rhys_factor": {"HSE06": 44.0, "DD-r²SCAN": 44.0, "HISS": 44.0, "r²SCAN": 41.0}}], "electron_capture": {"reaction": "v_Si(-1) + e⁻ → v_Si(-2)", "centre": "repulsive", "energy_released_eV": {"HSE06": 3.53, "DD-r²SCAN": 4.06, "HISS": 3.83, "r²SCAN": 3.17}, "Marcus's_barrier_eV": {"HSE06": 0.44, "DD-r²SCAN": 0.66, "HISS": 0.48, "r²SCAN": 0.45}, "emitted_light_eV": {"HSE06": 1.74, "DD-r²SCAN": 2.2, "HISS": 1.93, "r²SCAN": 1.52}, "its_width_at_0_K_eV": {"HSE06": 0.53, "DD-r²SCAN": 0.54, "HISS": 0.53, "r²SCAN": 0.53}, "absorbed_light_that_frees_the_carrier_eV": {"HSE06": 5.27, "DD-r²SCAN": 5.91, "HISS": 5.77, "r²SCAN": 4.55}, "doubts_on_the_cross_section": "A point charge overstates the repulsion of so heavy or weakly screened a carrier.", "direct_multiphonon_cross_section_at_300_K_cm²": {"HSE06": "under 1e-24", "DD-r²SCAN": "under 1e-24", "HISS": "under 1e-24", "r²SCAN": "under 1e-24"}, "in_HSE06": {"coupling_eV_per_u½Å": 0.0052, "coupling_taken_at": "v_Si(-2)", "Sommerfeld_factor_at_300_K": 7.6e-05}}, "hole_capture": {"reaction": "v_Si(-2) + h⁺ → v_Si(-1)", "centre": "attractive", "energy_released_eV": {"HSE06": 2.92, "DD-r²SCAN": 3.62, "HISS": 3.58, "r²SCAN": 2.07}, "barrier_rests_on_an_extended_curve_in": "HSE06, DD-r²SCAN and HISS", "Marcus's_barrier_eV": {"HSE06": 0.19, "DD-r²SCAN": 0.42, "HISS": 0.36, "r²SCAN": 0.05}, "emitted_light_eV": {"HSE06": 1.19, "DD-r²SCAN": 1.77, "HISS": 1.65, "r²SCAN": 0.69}, "its_width_at_0_K_eV": {"HSE06": 0.56, "DD-r²SCAN": 0.59, "HISS": 0.62, "r²SCAN": 0.48}, "absorbed_light_that_frees_the_carrier_eV": {"HSE06": 4.72, "DD-r²SCAN": 5.48, "HISS": 5.48, "r²SCAN": 3.71}, "doubts_on_the_cross_section": "With the coupling at v_Si(-2) instead, HSE06 gives 1.8e-17 cm². An attractive centre often captures much faster through its hydrogen-like states.", "direct_multiphonon_cross_section_at_300_K_cm²": {"HSE06": 2.5e-16, "DD-r²SCAN": 3.5e-19, "HISS": 1.8e-18, "r²SCAN": 1.1e-14}, "its_range_among_the_hybrids_in_decades": 2.9, "in_HSE06": {"coupling_eV_per_u½Å": 0.013, "coupling_taken_at": "v_Si(-1)", "Sommerfeld_factor_at_300_K": 39.0, "coefficient_at_300_K_cm³_per_s": 1.5e-09, "cross_section_cm²": {"150 K": 1.9e-16, "450 K": 5e-16}, "its_activation_energy_near_300_K_eV": 0.03}}, "agreement_between_methods": {"the_level_lies": {"in the gap's lower half": "HSE06, DD-r²SCAN, HISS and r²SCAN"}, "the_lower_barrier_on_the_curves_is": {"the hole's": "HSE06, DD-r²SCAN, HISS and r²SCAN"}, "the_electron's_capture_is": {"inverted": "HSE06, DD-r²SCAN, HISS and r²SCAN"}, "the_hole's_capture_is": {"inverted": "HSE06, DD-r²SCAN, HISS and r²SCAN"}, "range_of_λ_among_the_hybrids_as_percent_of_its_mean": 8}, "atoms_in_HSE06": {"orbital_that_takes_the_carrier": "By Löwdin's projections at x = 0.5 and one k-point, which can make like atoms differ, it has 43% on O1 (mostly p) and 40% on O2 (mostly p), and 0% on the half of the atoms that is furthest from the defect.", "bonds_and_near_distances_that_change_most_Å_from_-1_to_-2": ["Zr4–O1 2.811 → 2.175", "Zr4–O13 2.335 → 2.654", "Zr4–O12 2.348 → 2.649", "Zr4–O2 2.406 → 2.130", "O3–O1 3.048 → 3.295", "Zr4–O11 2.070 → 2.224", "O2–O1 1.298 → 1.422", "O4–O1 2.775 → 2.662", "O4–O3 3.170 → 3.057"], "columns": "atom | place at x = 0, in Å from the defect's middle | move to x = 1, in Å | moments at x = 0 and 1, in μB | Bader charges likewise", "nearest_atoms": ["O1 | -0.91 -0.02 0.82 | 0.09 -0.05 0.35 | 0.50 0.00 | -0.34 -0.66", "O2 | -0.81 1.21 1.23 | -0.02 0.14 0.03 | 0.43 0.00 | -0.38 -0.64", "O3 | 0.45 1.83 -1.19 | 0.01 0.01 -0.01 | 0.00 0.00 | -1.21 -1.20", "O4 | 1.73 0.58 1.43 | 0.03 0.00 -0.16 | 0.00 0.00 | -1.21 -1.21", "Zr1 | -2.87 0.61 1.61 | 0.10 0.01 0.03 | 0.00 0.00 | 2.75 2.74", "Zr2 | 0.45 -2.86 -1.36 | 0.00 -0.01 0.01 | 0.00 0.00 | 2.78 2.77", "O5 | 0.45 -1.45 -3.09 | 0.00 0.00 0.00 | 0.00 0.00 | -1.55 -1.55", "Zr3 | 0.44 0.81 -2.87 | 0.01 0.00 0.00 | 0.00 0.00 | 2.75 2.75", "O6 | -3.04 -0.64 -0.36 | 0.10 0.02 0.03 | 0.01 0.00 | -1.52 -1.53", "O7 | -0.76 -2.68 0.50 | 0.02 -0.01 0.02 | 0.00 0.00 | -1.52 -1.52", "O8 | 0.42 -1.48 2.72 | 0.12 -0.08 0.04 | 0.01 0.00 | -1.53 -1.53", "O9 | -2.90 -1.49 2.02 | -0.03 -0.01 0.01 | 0.00 0.00 | -1.53 -1.53", "O10 | 1.64 -2.63 0.50 | 0.01 -0.04 0.00 | 0.00 0.00 | -1.53 -1.53", "Zr4 | 0.63 0.65 3.08 | -0.15 -0.03 -0.30 | 0.01 0.00 | 2.78 2.75", "O11 | 2.60 0.63 3.69 | -0.07 -0.01 -0.08 | 0.00 0.00 | -1.53 -1.55", "O12 | 0.50 -0.61 5.06 | -0.04 -0.04 0.04 | 0.00 0.00 | -1.53 -1.54", "O13 | 0.49 1.85 5.07 | -0.04 0.03 0.04 | 0.00 0.00 | -1.54 -1.54"]}, "curves_in_HSE06": {"columns": "x | Q in u½Å | the cell's energy in eV above its own minimum, of v_Si(-1) | of v_Si(-2). Brackets mark a point that the curve leaves out, as one charge's electrons are changing their state there or before it, and a dash one that wasn't obtained.", "points": ["-1.22 | -5.10 | 2.628 | 5.800", "-0.92 | -3.85 | 1.422 | 4.306", "-0.62 | -2.59 | 0.616 | 3.152", "-0.31 | -1.30 | 0.150 | 2.243", "0.00 | 0.00 | 0.000 | 1.502", "0.25 | 1.05 | 0.091 | 0.976", "0.50 | 2.10 | 0.360 | 0.508", "0.75 | 3.14 | 0.806 | 0.150", "1.00 | 4.19 | 1.443 | 0.000", "1.25 | 5.25 | (2.264) | 0.215", "1.41 | 5.91 | – | 0.636", "1.58 | 6.63 | – | 1.443", "1.74 | 7.31 | – | 2.649"]}, "host_crystal": {"primitive_cell_Å": ["3.3114 3.3114 2.9940", "-3.3114 -3.3114 2.9940", "3.3114 -3.3114 -2.9940"], "supercell_matrix": [[-3, -2, -2], [2, 0, -1], [0, -1, 2]], "nearest_image_Å": 13.8, "means_over_directions_in_r²SCAN": {"optical_permittivity": 3.89, "static_permittivity": 12.4, "mean_longitudinal_optical_phonon_meV": 97}, "masses_of_one_band_and_valley_in_HSE06": {"electron": {"density_of_states": 4.3, "harmonic_mean": 3.1}, "hole": {"density_of_states": 3.8, "harmonic_mean": 2.2}}}, "notes_on_the_results": {"notes_with_values_in_HSE06_unless_they_name_another_method": ["This v_Si(-1) lies 0.36 eV above the lowest that was found at that charge, and so is metastable. The level between the two charges' lowest states is at 3.28 eV from the valence band's edge.", "v_Si(-2) is never the lowest charge (a negative U), by at least 0.35 eV: -1 and -4 are equal at 2.93 eV from the valence band's edge."]}, "run_times": ["HSE06 relaxation and search for lower electronic states in our DFT code, 4 runs (179 atoms): 26 to 35 s each on one H100.", "HSE06 in our DFT code: both charges' relaxations, the points of both curves, and the searches for lower electronic states (179 atoms): 187 s on one H100.", "HSE06 relaxation of the perfect supercell, and band edges in the primitive cell, in our DFT code (180 atoms): 14 s on one H100.", "HSE06 electron–phonon couplings with the band edges in our DFT code (179 atoms): 222 s on one H100.", "DD-r²SCAN in our DFT code: both charges' relaxations, the points of both curves, and the searches for lower electronic states (179 atoms): 271 s on one H100.", "DD-r²SCAN relaxation of the perfect supercell, and band edges in the primitive cell, in our DFT code (180 atoms): 16 s on one H100.", "HISS in our DFT code: both charges' relaxations, the points of both curves, and the searches for lower electronic states (179 atoms): 330 s on one H100.", "HISS relaxation of the perfect supercell, and band edges in the primitive cell, in our DFT code (180 atoms): 27 s on one H100.", "r²SCAN in our DFT code: both charges' relaxations, the points of both curves, and the searches for lower electronic states (179 atoms): 764 s on 32 vCPUs (Intel Xeon).", "r²SCAN relaxation of the perfect supercell, and band edges in the primitive cell, in our DFT code (180 atoms): 18 s on 32 vCPUs (AMD EPYC)."]}